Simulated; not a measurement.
{"material": "amorphous Hf₀.₆La₀.₄O₁.₈ on monolayer MoTe₂", "family": "amorphous insulators on monolayer channels", "design": {"channel": "MoTe2", "host": "Hf", "guest": "La", "share": 0.4, "nitrogen": 0}, "what": "one periodic stack of amorphous Hf₀.₆La₀.₄O₁.₈ and monolayer MoTe₂, with two interfaces", "formula": "Hf27La18Mo12H8O85Te24", "method": "A stack is periodic, with one perfect trigonal prismatic sheet of 12 formula units between the two faces of a film of the insulator. The film was melted and quenched alone by the learned potential PET-MAD, with every mass set to 25 u, and four hydrogens on each face, which extra anions balance (two H₂O in an oxide). Restraints kept it within 21 Å, the anions apart, and each hydrogen on an anion near its face. That potential, with D3's dispersion, laid the sheet on the film and set the stack's height. Then r²SCAN+rVV10 relaxed its atoms for up to about eight steps at Γ, and r²SCAN at one other k-point lined up the sheet and the film's middle by the potentials at their atoms. The insulator's edges are medians over 6 cells of the glass alone, which PET-MAD quenched and r²SCAN relaxed. They are from PBE0 with 1/ε∞ of exact exchange, in one snapshot of PET-MAD's zero-point and 300 K vibrations. The sheet is cut from the 2H crystal, as r²SCAN+rVV10 relaxes that. Its edges are the free sheet's in HSE06, each moved as spin–orbit coupling moves r²SCAN's. The code is our DFT code, but for the crystal, the spin–orbit shifts and the glass's ε∞, which are VASP's.", "check_against_measurements": {"summary": "This method failed its check, against 20 barriers for holes by photoemission on MoS₂ and WS₂ of one or more layers. A change of insulator was 1.31 eV off (root mean square), where 0.5 was allowed and predicting no change gives 1.28. The values were 1.0 eV off, and the worst, one each of TiO₂ and ZnO, 2.5 eV. Three changes of channel on silica were 0.95 eV off, against 0.57. Six conduction edges by internal photoemission were from 0.4 eV too low to 1.4 eV too high. These figures are from before hydrogen was tethered to the anions in the melt. The channel's gap, which the barrier for electrons subtracts, is unchecked, as are the density, the permittivity and the bonds.", "properties": {}}, "caveats": ["The barriers rest on the dipoles of the film's faces, which the potential and the assumed amount of hydrogen set, and the standard errors leave that out. The potential feels no long-range field, and nothing keeps a film unpolarised. So a stack's barriers are for the film's middle, between faces whose own can differ by 2 eV. An insulator that is grown on a sheet may meet it quite differently, and its screening of the sheet's gap isn't included.", "A stack has a gap if r²SCAN gives it over 0.3 eV at its one k-point. The others are averaged in, and the mean is unsound if they are the majority.", "By our own rule, a cell is partly crystallised if its cations' strongest Bragg peak is over half a perfect crystal's. Glassy ones have 0.15 to 0.4 of it, and some lie between.", "The hybrid's gaps of these glasses can miss those of real films by about 2 eV either way. Silica's is 9.9 eV against a measured 8.9 (Afanas'ev and Stesmans, 2000).", "The quick quench leaves defects in some films, such as molecules of water, or silicon with under four anions."], "this_stack": {"electron_barrier_ev": 2.434, "hole_barrier_ev": 2.028, "r2scan_gap_at_one_k_point_ev": 1.468}, "mean_of_all_stacks": {"electron_barrier_ev": 2.554, "hole_barrier_ev": 1.907, "percent_with_a_gap": 100.0}, "partly_crystallised": false, "strongest_bragg_peak_of_the_cations": 0.281, "closest_pair_across_without_hydrogen": {"atoms": "Te–O", "angstrom": 2.97}, "hydrogens_on_no_anion": 0, "oxygens_with_two_or_more_hydrogens": 0, "quench_ps": 14.7, "structure_from_learned_potential": {"lattice_angstrom": [[12.271, 0.0, 0.0], [-6.135, 10.627, 0.0], [0.0, 0.0, 23.98]], "sites_fractional": [["Mo", 0.1617, 0.6997, 0.0686], ["Te", 0.827, 0.363, 0.9925], ["Te", 0.8308, 0.3654, 0.1425], ["Mo", 0.3316, 0.0332, 0.0706], ["Te", 0.9961, 0.7002, 0.9934], ["Te", 0.9953, 0.6972, 0.1439], ["Mo", 0.1605, 0.199, 0.0692], ["Te", 0.8298, 0.8636, 0.9947], ["Te", 0.8299, 0.8655, 0.1434], ["Mo", 0.3296, 0.5331, 0.068], ["Te", 0.9944, 0.1952, 0.9921], ["Te", 0.9942, 0.1991, 0.1436], ["Mo", 0.4962, 0.8643, 0.0701], ["Te", 0.1633, 0.5341, 0.9929], ["Te", 0.1594, 0.5306, 0.141], ["Mo", 0.4966, 0.3639, 0.0691], ["Te", 0.163, 0.0325, 0.9968], ["Te", 0.1631, 0.0318, 0.1431], ["Mo", 0.6624, 0.6978, 0.069], ["Te", 0.3293, 0.3643, 0.9941], ["Te", 0.3299, 0.3664, 0.1423], ["Mo", 0.8289, 0.0315, 0.0688], ["Te", 0.4972, 0.6996, 0.9935], ["Te", 0.4959, 0.6973, 0.1439], ["Mo", 0.6614, 0.1985, 0.0695], ["Te", 0.3304, 0.8673, 0.9961], ["Te", 0.3285, 0.8634, 0.1445], ["Mo", 0.8303, 0.532, 0.0681], ["Te", 0.4948, 0.1968, 0.9942], ["Te", 0.4975, 0.1995, 0.1452], ["Mo", 0.9957, 0.8641, 0.0695], ["Te", 0.662, 0.5306, 0.994], ["Te", 0.6643, 0.5311, 0.1434], ["Mo", 0.9949, 0.3633, 0.0667], ["Te", 0.6607, 0.0312, 0.9951], ["Te", 0.662, 0.0321, 0.1448], ["O", 0.8794, 0.709, 0.7873], ["O", 0.6469, 0.2095, 0.5306], ["O", 0.2621, 0.3401, 0.5886], ["La", 0.2103, 0.3216, 0.2786], ["O", 0.4369, 0.7444, 0.5505], ["Hf", 0.5461, 0.8746, 0.8514], ["O", 0.8628, 0.9804, 0.6859], ["O", 0.0804, 0.7179, 0.4404], ["La", 0.3158, 0.4399, 0.6762], ["La", 0.8452, 0.7687, 0.6878], ["La", 0.9563, 0.2964, 0.8283], ["O", 0.3121, 0.0067, 0.5469], ["O", 0.7094, 0.7984, 0.4992], ["O", 0.8428, 0.4015, 0.4664], ["Hf", 0.8527, 0.0206, 0.605], ["Hf", 0.9826, 0.3594, 0.6772], ["O", 0.0172, 0.9597, 0.8755], ["O", 0.7788, 0.2444, 0.3867], ["Hf", 0.7254, 0.3866, 0.7078], ["O", 0.2048, 0.2946, 0.4764], ["O", 0.5564, 0.0842, 0.6395], ["O", 0.7811, 0.6207, 0.4752], ["O", 0.8964, 0.15, 0.3016], ["Hf", 0.2808, 0.6731, 0.5025], ["Hf", 0.2409, 0.4332, 0.4153], ["La", 0.4341, 0.1226, 0.4689], ["La", 0.0656, 0.0817, 0.4603], ["O", 0.5977, 0.3374, 0.4508], ["La", 0.2578, 0.6005, 0.8215], ["O", 0.2106, 0.7451, 0.5608], ["O", 0.9297, 0.4894, 0.7035], ["O", 0.888, 0.0334, 0.4032], ["O", 0.5859, 0.2878, 0.3398], ["Hf", 0.9145, 0.7346, 0.4051], ["La", 0.5834, 0.0585, 0.7354], ["O", 0.0483, 0.318, 0.7465], ["O", 0.4805, 0.7033, 0.8197], ["O", 0.0067, 0.8705, 0.3499], ["La", 0.602, 0.0581, 0.3407], ["O", 0.9494, 0.235, 0.4654], ["La", 0.4044, 0.893, 0.6121], ["O", 0.553, 0.5624, 0.5337], ["Hf", 0.7229, 0.3954, 0.392], ["Hf", 0.0218, 0.1265, 0.7259], ["O", 0.9109, 0.372, 0.6001], ["O", 0.687, 0.3513, 0.6261], ["Hf", 0.5928, 0.7488, 0.5782], ["O", 0.3161, 0.5485, 0.2584], ["O", 0.8183, 0.1472, 0.5572], ["O", 0.9777, 0.854, 0.4715], ["O", 0.4158, 0.2907, 0.6673], ["O", 0.3277, 0.8485, 0.4676], ["O", 0.5404, 0.7176, 0.4163], ["O", 0.6558, 0.0293, 0.4427], ["O", 0.0951, 0.0814, 0.2744], ["O", 0.895, 0.5603, 0.3793], ["Hf", 0.7029, 0.8927, 0.4258], ["Hf", 0.0148, 0.5271, 0.4336], ["O", 0.2502, 0.63, 0.4148], ["O", 0.0309, 0.7317, 0.6963], ["O", 0.9393, 0.1045, 0.7999], ["O", 0.0466, 0.9678, 0.727], ["La", 0.069, 0.331, 0.5519], ["O", 0.7949, 0.8211, 0.5992], ["O", 0.9886, 0.2002, 0.6471], ["O", 0.2075, 0.9964, 0.4461], ["Hf", 0.6748, 0.5598, 0.7862], ["O", 0.1542, 0.3895, 0.8646], ["O", 0.8301, 0.61, 0.5844], ["O", 0.5236, 0.6642, 0.6525], ["O", 0.4925, 0.4155, 0.7801], ["O", 0.0388, 0.8153, 0.5674], ["Hf", 0.3749, 0.4032, 0.5204], ["Hf", 0.3011, 0.8128, 0.3835], ["O", 0.6829, 0.6449, 0.862], ["La", 0.0176, 0.614, 0.607], ["O", 0.0355, 0.5152, 0.814], ["O", 0.6751, 0.7162, 0.7512], ["O", 0.1904, 0.8249, 0.3244], ["O", 0.3499, 0.2084, 0.4057], ["Hf", 0.5204, 0.7402, 0.7324], ["O", 0.638, 0.9167, 0.7776], ["La", 0.2375, 0.0495, 0.3421], ["O", 0.3416, 0.591, 0.737], ["Hf", 0.945, 0.2236, 0.3753], ["O", 0.1717, 0.7883, 0.7881], ["O", 0.7709, 0.7711, 0.3945], ["O", 0.2167, 0.2242, 0.7283], ["O", 0.1267, 0.2541, 0.372], ["O", 0.3526, 0.4613, 0.3486], ["O", 0.6411, 0.5181, 0.3775], ["O", 0.4288, 0.8279, 0.3314], ["O", 0.6971, 0.9059, 0.8909], ["O", 0.2723, 0.9707, 0.6604], ["O", 0.3518, 0.2646, 0.2974], ["O", 0.7826, 0.4667, 0.7898], ["Hf", 0.7747, 0.2024, 0.4779], ["O", 0.146, 0.4717, 0.6399], ["Hf", 0.8632, 0.7599, 0.5373], ["Hf", 0.4005, 0.245, 0.7453], ["O", 0.0873, 0.5306, 0.5094], ["O", 0.2231, 0.9591, 0.8938], ["La", 0.8238, 0.8785, 0.8294], ["O", 0.3146, 0.0485, 0.7743], ["O", 0.7814, 0.2373, 0.6953], ["O", 0.2934, 0.5149, 0.4976], ["O", 0.568, 0.2456, 0.7415], ["O", 0.4095, 0.0109, 0.3779], ["O", 0.4402, 0.4525, 0.4386], ["O", 0.6728, 0.9144, 0.3435], ["La", 0.6677, 0.4254, 0.5409], ["O", 0.5054, 0.0148, 0.8305], ["O", 0.4525, 0.8512, 0.7026], ["La", 0.4973, 0.6904, 0.3171], ["Hf", 0.3124, 0.9252, 0.8372], ["Hf", 0.6171, 0.6153, 0.4448], ["O", 0.0641, 0.4199, 0.3868], ["O", 0.7132, 0.5424, 0.7022], ["La", 0.87, 0.9418, 0.3076], ["Hf", 0.9696, 0.6128, 0.7703], ["O", 0.6898, 0.7539, 0.2666], ["O", 0.4263, 0.2755, 0.5374], ["Hf", 0.1651, 0.8613, 0.5038], ["Hf", 0.1668, 0.9074, 0.7255], ["Hf", 0.4621, 0.3574, 0.364], ["O", 0.9982, 0.0581, 0.5532], ["La", 0.2799, 0.1398, 0.6068], ["O", 0.348, 0.7923, 0.8689], ["O", 0.6562, 0.9246, 0.6021], ["Hf", 0.7199, 0.2099, 0.6076], ["H", 0.2915, 0.5838, 0.2285], ["H", 0.6979, 0.6952, 0.2427], ["H", 0.1108, 0.0559, 0.2384], ["H", 0.1016, 0.7989, 0.3264], ["H", 0.0553, 0.0499, 0.8714], ["H", 0.1391, 0.9548, 0.8858], ["H", 0.198, 0.3513, 0.8816], ["H", 0.6058, 0.6412, 0.8736]]}, "structure_after_r2scan": {"lattice_angstrom": [[12.271, 0.0, 0.0], [-6.135, 10.627, 0.0], [0.0, 0.0, 23.98]], "sites_fractional": [["Mo", 0.1796, 0.7518, 0.0672], ["Te", 0.8449, 0.4016, 0.9894], ["Te", 0.8472, 0.4023, 0.146], ["Mo", 0.3638, 0.0708, 0.0684], ["Te", 0.0134, 0.7365, 0.9886], ["Te", 0.0142, 0.7362, 0.1461], ["Mo", 0.1788, 0.2509, 0.0673], ["Te", 0.8452, 0.8996, 0.9907], ["Te", 0.8475, 0.9021, 0.1459], ["Mo", 0.3593, 0.5682, 0.0682], ["Te", 0.01, 0.2324, 0.9893], ["Te", 0.0129, 0.2365, 0.1455], ["Mo", 0.4988, 0.8865, 0.0692], ["Te", 0.1792, 0.5696, 0.9982], ["Te", 0.1771, 0.5692, 0.1348], ["Mo", 0.4986, 0.3853, 0.0682], ["Te", 0.181, 0.071, 0.9991], ["Te", 0.1813, 0.0696, 0.1345], ["Mo", 0.6787, 0.7488, 0.069], ["Te", 0.3478, 0.4026, 0.99], ["Te", 0.3464, 0.4011, 0.1451], ["Mo", 0.8602, 0.0679, 0.0682], ["Te", 0.5125, 0.7342, 0.9907], ["Te", 0.5112, 0.7332, 0.1468], ["Mo", 0.6793, 0.2505, 0.0685], ["Te", 0.3501, 0.905, 0.9915], ["Te", 0.3459, 0.9021, 0.1464], ["Mo", 0.8633, 0.5692, 0.0679], ["Te", 0.5135, 0.2352, 0.9894], ["Te", 0.5141, 0.2357, 0.1473], ["Mo", 0.999, 0.8868, 0.0678], ["Te", 0.6804, 0.5679, 0.9998], ["Te", 0.6808, 0.5673, 0.1367], ["Mo", 0.9968, 0.3865, 0.067], ["Te", 0.679, 0.069, 0.9997], ["Te", 0.6794, 0.0687, 0.1376], ["O", 0.8728, 0.7021, 0.7885], ["O", 0.6438, 0.2002, 0.5301], ["O", 0.2593, 0.3333, 0.591], ["La", 0.1928, 0.3004, 0.2812], ["O", 0.4313, 0.7334, 0.551], ["Hf", 0.5403, 0.8706, 0.8523], ["O", 0.8555, 0.9693, 0.6864], ["O", 0.0781, 0.7093, 0.4401], ["La", 0.3003, 0.4251, 0.6803], ["La", 0.8392, 0.7571, 0.6864], ["La", 0.9659, 0.2879, 0.8303], ["O", 0.3069, 0.9952, 0.5483], ["O", 0.7039, 0.788, 0.4973], ["O", 0.8384, 0.3872, 0.4634], ["Hf", 0.8478, 0.0114, 0.6053], ["Hf", 0.9744, 0.3489, 0.6784], ["O", 0.0151, 0.9543, 0.872], ["O", 0.7763, 0.228, 0.3845], ["Hf", 0.7189, 0.3772, 0.7086], ["O", 0.2032, 0.2839, 0.4798], ["O", 0.5519, 0.0756, 0.6395], ["O", 0.7772, 0.6101, 0.4746], ["O", 0.934, 0.1593, 0.2982], ["Hf", 0.2751, 0.662, 0.5033], ["Hf", 0.2391, 0.4208, 0.4165], ["La", 0.4288, 0.1115, 0.4703], ["La", 0.0604, 0.0738, 0.461], ["O", 0.5937, 0.3263, 0.45], ["La", 0.2518, 0.6016, 0.8212], ["O", 0.2045, 0.7335, 0.5615], ["O", 0.9226, 0.4786, 0.7053], ["O", 0.8832, 0.0229, 0.4002], ["O", 0.5813, 0.2712, 0.3406], ["Hf", 0.9112, 0.7244, 0.4053], ["La", 0.5789, 0.0501, 0.7353], ["O", 0.0505, 0.3103, 0.7452], ["O", 0.4764, 0.6985, 0.8215], ["O", 0.0033, 0.8615, 0.3507], ["La", 0.5895, 0.0481, 0.3425], ["O", 0.9455, 0.219, 0.4656], ["La", 0.4009, 0.8842, 0.6111], ["O", 0.5506, 0.5543, 0.5342], ["Hf", 0.7192, 0.3853, 0.3915], ["Hf", 0.0173, 0.1161, 0.7246], ["O", 0.9052, 0.3628, 0.601], ["O", 0.682, 0.3423, 0.6268], ["Hf", 0.5879, 0.739, 0.5781], ["O", 0.299, 0.5304, 0.2588], ["O", 0.8154, 0.1395, 0.5576], ["O", 0.9731, 0.8429, 0.4717], ["O", 0.4115, 0.2786, 0.6696], ["O", 0.3231, 0.8375, 0.4684], ["O", 0.5361, 0.7058, 0.4133], ["O", 0.6516, 0.0171, 0.4437], ["O", 0.0928, 0.0603, 0.2703], ["O", 0.8922, 0.5505, 0.3791], ["Hf", 0.6978, 0.8813, 0.4228], ["Hf", 0.0133, 0.5173, 0.4328], ["O", 0.2408, 0.6169, 0.4158], ["O", 0.0242, 0.7199, 0.6983], ["O", 0.9379, 0.0944, 0.7992], ["O", 0.0451, 0.9602, 0.7226], ["La", 0.0638, 0.3197, 0.553], ["O", 0.7911, 0.8136, 0.5981], ["O", 0.9821, 0.1906, 0.6479], ["O", 0.2024, 0.9871, 0.4478], ["Hf", 0.6691, 0.5523, 0.7868], ["O", 0.1685, 0.3927, 0.8644], ["O", 0.8248, 0.6011, 0.5853], ["O", 0.5242, 0.6608, 0.6533], ["O", 0.4861, 0.4074, 0.7811], ["O", 0.0335, 0.806, 0.5684], ["Hf", 0.3711, 0.3951, 0.5227], ["Hf", 0.2919, 0.7988, 0.3846], ["O", 0.6689, 0.6378, 0.8617], ["La", 0.0127, 0.6028, 0.6085], ["O", 0.027, 0.505, 0.8155], ["O", 0.6722, 0.7104, 0.7517], ["O", 0.1844, 0.8106, 0.3238], ["O", 0.3455, 0.1977, 0.4068], ["Hf", 0.5167, 0.7332, 0.7328], ["O", 0.6355, 0.9102, 0.7791], ["La", 0.232, 0.0373, 0.3434], ["O", 0.3386, 0.5853, 0.7379], ["Hf", 0.9428, 0.2132, 0.3748], ["O", 0.1674, 0.7781, 0.7905], ["O", 0.7672, 0.7603, 0.3935], ["O", 0.2121, 0.2144, 0.7292], ["O", 0.1267, 0.2419, 0.3768], ["O", 0.3492, 0.4497, 0.3491], ["O", 0.6361, 0.5057, 0.377], ["O", 0.4212, 0.8136, 0.3335], ["O", 0.6926, 0.9103, 0.8925], ["O", 0.2695, 0.9591, 0.6626], ["O", 0.3441, 0.2501, 0.2984], ["O", 0.7743, 0.4596, 0.7905], ["Hf", 0.7716, 0.1899, 0.4778], ["O", 0.1375, 0.4648, 0.6414], ["Hf", 0.858, 0.7491, 0.5372], ["Hf", 0.3957, 0.2359, 0.7476], ["O", 0.0798, 0.5187, 0.5095], ["O", 0.2148, 0.9509, 0.898], ["La", 0.8136, 0.8689, 0.8293], ["O", 0.3039, 0.0394, 0.7769], ["O", 0.7753, 0.2285, 0.6956], ["O", 0.2889, 0.5047, 0.4983], ["O", 0.5626, 0.2361, 0.7435], ["O", 0.3982, 0.9967, 0.3787], ["O", 0.4359, 0.4417, 0.4398], ["O", 0.6706, 0.9094, 0.3407], ["La", 0.6621, 0.4157, 0.5408], ["O", 0.496, 0.0068, 0.8304], ["O", 0.4491, 0.843, 0.7024], ["La", 0.4889, 0.6768, 0.3147], ["Hf", 0.3036, 0.9183, 0.8396], ["Hf", 0.6125, 0.605, 0.4441], ["O", 0.0608, 0.4066, 0.3874], ["O", 0.7059, 0.5328, 0.7029], ["La", 0.8698, 0.9308, 0.3063], ["Hf", 0.9615, 0.6032, 0.7721], ["O", 0.6868, 0.7418, 0.2663], ["O", 0.4233, 0.2672, 0.5389], ["Hf", 0.1592, 0.8506, 0.5048], ["Hf", 0.1617, 0.8965, 0.7264], ["Hf", 0.456, 0.345, 0.3643], ["O", 0.9967, 0.0528, 0.5548], ["La", 0.2763, 0.1305, 0.6085], ["O", 0.343, 0.7881, 0.8724], ["O", 0.6521, 0.9164, 0.6004], ["Hf", 0.7139, 0.2011, 0.6073], ["H", 0.2658, 0.5653, 0.2322], ["H", 0.6964, 0.6805, 0.2448], ["H", 0.1207, 0.0443, 0.2351], ["H", 0.0961, 0.7856, 0.3234], ["H", 0.0553, 0.0411, 0.8602], ["H", 0.1319, 0.9497, 0.8882], ["H", 0.224, 0.3604, 0.8726], ["H", 0.5895, 0.6355, 0.8674]]}, "definitions": "The barrier for holes is the channel's valence edge less the insulator's, and that for electrons is the insulator's conduction edge less the channel's. By our own rule, the glass's valence edge passes over one filled level for every 20 anions, which in oxides usually puts it 0.2 to 0.7 eV under the highest, and with nitrogen can put it further. Its conduction edge passes over up to as many empty levels that are spread over fewer than ten atoms.", "run_times": ["r²SCAN and HSE06 on the channel in our DFT code, 2 runs (3 to 12 atoms): 17 to 235 s each on 16 vCPUs (AMD EPYC, Intel Xeon).", "melt, quench and vibrations of the glass with PET-MAD, 6 runs (98 atoms): 1,473 to 1,861 s each on 4 vCPUs (AMD EPYC).", "r²SCAN relaxation of the glass in our DFT code, 6 runs (98 atoms): 194 to 507 s each on 16 vCPUs (AMD EPYC, Intel Xeon).", "levels of the glass in our DFT code, once with HSE06 and twice with dielectric-dependent PBE0, 6 runs (98 atoms): 481 to 1,260 s each on 16 vCPUs (AMD EPYC, Intel Xeon).", "melt and quench of the film with PET-MAD, 16 runs (138 atoms): 2,335 to 3,879 s each on 4 vCPUs (AMD EPYC).", "relaxation of the sheet on the film with PET-MAD and D3, 16 runs (174 atoms): 405 to 807 s each on 4 vCPUs (AMD EPYC).", "r²SCAN+rVV10 relaxation of the stack in our DFT code, 16 runs (174 atoms): 125 to 255 s each on 16 vCPUs (AMD EPYC, Intel Xeon)."]}